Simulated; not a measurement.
{"formula": "Cu3MnSe4", "space_group": "P-43m", "property": "orbital make-up of the electronic states", "method": {"name": "r²SCAN, with Löwdin's projections of the states", "program": "our DFT code", "known_error": "In our tests on 61 crystals, our DFT code and VASP agreed within 0.05 eV on a centre and 1 point on a share nine times in ten, but another choice of orbitals often changes a share by 10 to 60% of itself, and typically moves a centre by 0.1 eV, or by 0.3 for an early metal's d and 0.7 for a metal's p."}, "notes": ["Our DFT code projects the states on free atoms' orbitals, made orthogonal by Löwdin's method, and our own script averages over energy, so counts and shares are approximate.", "A shell's centre is the mean energy of the middle 80% of its filled states, over all its element's atoms, and its marks are the means around their 10% and 90% points. Its count includes its share of the bonds, so a formally empty shell has one too.", "Energies are from the Fermi level, and states are counted down to −12 eV, or −17 for Se 4p. A shell may have gaps between its marks, so its centre is a mean and needn't be a level. Weight in a distant band can pull a mark far out, and the centre too.", "Densities of states are of both spins, and are converged to about 5%, except beside narrow peaks and in dips. Those at the Fermi level are averaged over about 0.1 eV, so beside a steep edge they take in its tail.", "The rest of the states lies in shells that aren't named, such as most elements' outer s, or in no orbital, as between the atoms. Most metals' empty p shells aren't projected on, so their neighbours' counts and shares take in part of that weight.", "These states are calculated without spin–orbit coupling, which would split Se 4p.", "The remaining notes are on the crystal's structure and ground state.", "Without a U, r²SCAN can turn an insulating sulfide or selenide with moments into a metal, as r²SCAN did GaV₄S₈ in our tests, though most such metals had no gap in HSE06 either.", "r²SCAN can give a metal moments that are too large, or that the real one lacks, and can choose the wrong order."], "caution": "The crystal's structure or ground state is in some doubt; see the notes after the results.", "structure": {"cell": {"a": 5.583}, "sites": [["Cu", "3c", 0, 0.5, 0.5], ["Mn", "1b", 0.5, 0.5, 0.5], ["Se", "4e", 0.2554, 0.2554, 0.2554]], "relaxed_in": "r²SCAN", "starting_structure": "a calculated one, made by putting other elements into a structure from the Materials Project or the Crystallography Open Database and relaxing it with the learned potential PET-OMat"}, "values": {"filled_shells": {"Cu 3d": {"electrons_per_atom": 9.6, "centre_eV": -2.61, "lower_mark_eV": -4.1, "upper_mark_eV": -1.2}, "Mn 3d": {"electrons_per_atom": 5.6, "centre_eV": -2.9, "lower_mark_eV": -4.8, "upper_mark_eV": -0.9}, "Se 4p": {"electrons_per_atom": 4.7, "centre_eV": -3.4, "lower_mark_eV": -5.3, "upper_mark_eV": -0.7}}, "states_at_the_fermi_level_per_eV_per_atom": 0.5, "mean_states_per_eV_per_atom_in_ranges_from_the_fermi_level": {"−1.5 to 0 eV": 0.74, "−0.3 to 0 eV": 0.36, "0 to 0.3 eV": 0.38, "0 to 1.5 eV": 0.25}, "shares_at_the_fermi_level_percent": {"Se 4p": 54, "Cu 3d": 23, "Mn 3d": 18, "the rest": 5}, "states_at_the_fermi_level_per_eV_per_atom_of_its_element": {"Cu 3d": 0.31, "Mn 3d": 0.73, "Se 4p": 0.54}}, "ground_state": {"method": "r²SCAN", "program": "our DFT code", "energy_above_hull_meV_per_atom": 32, "magnetic_order": "ferromagnetic", "kind_of_order_is_decided_in_this_method": false}, "notes_on_the_results": {"notes": ["Within 1.5 eV of the Fermi level the density of states, per eV and atom and averaged over about 0.1 eV, is highest (1.04) at −0.55 eV. Unaveraged, it is under 0.002, as in a gap or a very light band, from about +1.16 to +1.66 eV.", "The remaining notes are on the crystal's structure and ground state.", "The magnetic order is undecided, since the lowest states are too close to rank with confidence."]}, "run_times": {"this_property": ["Our DFT code, r²SCAN single point with density of states (8 atoms, 7×7×7 k-mesh, 12×12×12 k-mesh for the density of states, spin-polarised): 76 s on 16 vCPUs (AMD EPYC)."]}}